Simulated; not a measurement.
{"material": "amorphous SiO₂/largely crystalline HfO₂ with an oxide layer of 50% Ge and 50% Sr", "family": "dipole layers between amorphous silica and largely crystalline hafnia", "design": {"dopant": "Ge", "codopant": "Sr", "share": 50}, "added_cations_1e14_per_cm2": {"Ge": 3.63, "Sr": 3.63}, "method": "Learned potentials made this structure. NEP89 quenched the two films, and PET-MAD relaxed them, and then, with every mass set to 25 u, melted the middle of the stack at 5000 K, held it at 3200 K for 4.5 ps, cooled it to 1400 K in 9 ps and then to 100 K, and relaxed it. r²SCAN at 500 eV (PAW, Γ point, dipole correction) then relaxed it for up to 12 steps, towards 0.12 eV/Å. Atoms tagged 0 stayed where the potentials put them, and those tagged 2 moved as one body. The undoped stacks' and crystalline oxides' values were calculated beforehand in the DFT code, with the same PAW files. A threshold shift is the vacuum step of a blank, which is the same stack with a layer of HfO₂, less this stack's.", "check_against_measurements": "This method missed its check: for six elements, differences between mean shifts were 0.32 V off, where 0.25 was allowed and predicting no change gives 0.44. That supports a large change's direction, and not its size. The other quantities are unchecked. No measured shift was compared for Ge. Measured with Sr alone, in other stacks: the most negative of five caps of unknown dose (Kirsch et al., Applied Physics Letters, 2008), whose shifts were 0.25 to 0.6 V in size (Sivasubramani et al., VLSI Symposium 2007).", "limits": "There is no silicon channel, gate metal or fixed charge, and the layer was put at the interface by hand. The potentials have no explicit long-range electrostatics. PET-MAD's energies favour large dipoles more than r²SCAN's do, so it probably exaggerates differences between layers. The slab's free faces can set its gap. The melt's height is fixed by an assumed volume for each oxide, which the added thickness mostly repeats.", "note": "This is one small glass. Its step scatters from glass to glass by 0.6 to 1.2 V, depending on the layer, so only the mean of many is a prediction. A state's shares are as the DFT code divides it among the atoms, and another division would give other shares.", "zero_of_the_shifts": "The blank only adds HfO₂ to HfO₂, which should shift nothing, yet its vacuum step lies 0.26 ± 0.05 V from that of the stack with no layer, for an unknown cause. So the zero of these shifts is unsure by about that much, and those from the blank were mostly more negative than the measured ones.", "threshold_shift_of_all_cells_V": {"mean": -0.64, "standard_error": 0.074, "cells": 128, "mean_from_the_stack_with_no_layer": -0.375}, "r2SCAN": {"vacuum_step_hafnia_less_silica_eV": -0.843, "slab_gap_eV": 4.074, "highest_filled_state_shares": {"O": 0.95, "Si": 0.01, "Hf": 0.03, "Ge": 0.01, "Sr": 0.01}, "lowest_empty_state_shares": {"O": 0.53, "Si": 0.04, "Hf": 0.29, "Ge": 0.1, "Sr": 0.03}, "threshold_shift_V": -0.302, "largest_force_left_eV_per_angstrom": 0.1, "dopants": {"Ge": {"effective_coordination_number": 4.17, "oxygen_bond_angstrom": 1.783, "share_of_its_oxygens_on_Si": 0.12, "share_of_its_oxygens_on_Hf": 0.69}, "Sr": {"effective_coordination_number": 4.69, "oxygen_bond_angstrom": 2.516, "share_of_its_oxygens_on_Si": 0.4, "share_of_its_oxygens_on_Hf": 0.5}}, "Si_O_Si_bridges": 44, "oxygens_on_one_Si": 8, "O_O_bonds": 0}, "structure_from_the_learned_potentials": {"cell_angstrom": [10.5, 10.5, 29.0], "elements": "O O O O O O O O O Si O O Si Si O Si Si Si O O O O O O O Si O O O O O Si O O O O O O O O O O Si Si Si O Si O O O Si O O O Si Si O O Si Si Si O Si O Si Si O O Si O Si Si O Hf O O Hf Hf Hf O O Hf Hf O O O O Hf O O O O Hf Hf Hf Hf Hf O O O O Hf Hf O O O Hf O Hf O O O Hf Hf O O Hf O O Hf O Hf O O O Hf Hf O O O O O O Hf O O O O O O O O O O O Ge Ge O O Sr O Sr O O O Sr O O O Sr O O Ge Ge", "tags": "01101110110101000101001000100111001000011100110111111101000100000100111121112212122111121122111111222112222212221121222222121221111122122212111111111111111111111111", "positions_angstrom": [[2.528, 2.356, 7.712], [5.235, 8.544, 11.247], [1.013, 9.389, 10.166], [9.384, 2.866, 5.439], [4.989, 2.556, 13.233], [2.692, 2.633, 12.022], [10.348, 8.783, 12.44], [5.701, 1.542, 8.097], [4.741, 2.207, 10.519], [1.595, 7.907, 9.843], [9.777, 0.232, 5.709], [2.82, 7.49, 10.819], [1.121, 2.605, 8.486], [0.125, 9.999, 11.42], [4.651, 5.591, 5.169], [5.046, 5.304, 8.324], [5.757, 1.38, 6.484], [7.841, 8.976, 8.668], [10.267, 6.33, 7.525], [0.201, 3.176, 12.461], [6.161, 8.542, 7.827], [0.676, 4.146, 8.329], [4.573, 6.203, 12.208], [8.3, 8.687, 6.157], [2.06, 7.514, 8.31], [2.782, 2.344, 6.093], [6.765, 0.156, 11.976], [6.246, 7.569, 5.384], [6.214, 5.723, 7.292], [7.202, 10.122, 9.534], [0.39, 6.904, 10.307], [9.258, 6.691, 10.381], [2.756, 3.814, 5.406], [6.211, 10.37, 6.01], [7.321, 2.082, 10.165], [10.495, 1.789, 7.645], [9.468, 9.701, 8.163], [2.093, 6.323, 6.0], [4.251, 1.66, 5.871], [5.404, 9.43, 13.828], [1.089, 2.218, 10.04], [4.102, 0.311, 12.072], [6.706, 8.83, 6.33], [8.045, 3.649, 6.026], [5.381, 9.825, 12.275], [7.166, 3.788, 16.29], [3.29, 5.213, 5.988], [8.348, 7.702, 9.508], [0.999, 0.63, 12.15], [4.814, 6.41, 9.525], [4.178, 1.946, 12.017], [5.727, 4.016, 9.038], [4.168, 3.768, 16.434], [8.868, 6.696, 11.924], [1.117, 7.121, 7.039], [7.682, 0.592, 10.721], [1.428, 1.684, 5.445], [7.371, 4.934, 5.197], [9.78, 4.975, 8.291], [1.173, 2.173, 11.682], [6.162, 5.963, 5.686], [6.855, 2.518, 6.049], [9.676, 9.382, 6.593], [8.59, 4.231, 7.466], [10.389, 1.69, 6.013], [4.44, 7.166, 10.922], [3.717, 4.89, 7.518], [0.492, 8.458, 6.347], [4.445, 5.739, 13.799], [9.119, 5.222, 9.74], [5.883, 2.467, 9.431], [9.432, 7.632, 13.171], [3.556, 9.115, 23.831], [3.517, 4.352, 18.147], [10.478, 2.62, 19.264], [6.535, 9.149, 16.639], [1.807, 2.715, 23.4], [1.808, 7.964, 23.398], [0.219, 4.239, 18.101], [7.059, 6.674, 23.767], [3.488, 2.787, 19.644], [3.556, 5.3, 22.3], [5.307, 7.963, 23.399], [4.14, 6.36, 17.573], [6.475, 1.375, 15.307], [2.261, 8.344, 18.786], [7.051, 5.495, 20.308], [0.061, 0.05, 22.3], [10.341, 7.733, 19.464], [1.735, 5.491, 18.19], [0.055, 3.865, 23.824], [5.306, 9.43, 22.011], [1.792, 1.583, 19.677], [5.46, 2.011, 19.684], [5.474, 6.558, 19.487], [3.648, 9.668, 18.527], [5.472, 3.119, 15.122], [4.484, 7.063, 14.828], [0.058, 6.676, 23.767], [3.558, 1.425, 23.773], [1.808, 4.179, 22.009], [6.9, 9.619, 18.529], [5.33, 10.332, 15.553], [8.809, 9.434, 22.007], [1.809, 1.452, 21.819], [8.81, 6.705, 21.812], [8.807, 2.713, 23.393], [0.058, 9.117, 23.824], [8.9, 1.341, 19.683], [7.054, 3.863, 23.82], [5.304, 1.451, 21.813], [7.058, 1.424, 23.764], [8.758, 6.493, 19.613], [1.589, 6.786, 19.753], [5.307, 6.702, 21.815], [8.672, 0.06, 18.2], [5.305, 2.714, 23.394], [8.806, 4.182, 22.005], [8.813, 1.454, 21.811], [0.057, 5.299, 22.298], [1.81, 6.701, 21.815], [7.057, 0.047, 22.298], [0.165, 0.301, 20.183], [3.557, 3.866, 23.826], [3.043, 5.04, 13.986], [7.056, 5.299, 22.298], [3.557, 0.048, 22.304], [0.08, 5.303, 20.142], [3.39, 0.257, 20.21], [1.744, 7.266, 15.975], [3.617, 5.717, 20.07], [7.424, 2.69, 19.052], [1.81, 9.428, 22.007], [8.808, 7.966, 23.395], [6.996, 0.446, 20.206], [3.557, 6.674, 23.77], [0.058, 1.424, 23.77], [5.305, 4.18, 22.004], [7.539, 8.037, 19.49], [7.058, 9.115, 23.824], [6.744, 6.043, 17.936], [0.105, 4.62, 16.03], [8.837, 4.803, 18.313], [9.562, 7.181, 16.638], [2.068, 0.482, 17.911], [2.185, 1.586, 16.434], [3.482, 7.316, 16.249], [5.459, 3.973, 18.798], [5.113, 8.515, 19.204], [7.066, 6.865, 15.624], [0.001, 6.545, 13.904], [1.538, 5.249, 12.305], [5.807, 4.97, 14.24], [0.693, 1.387, 15.638], [3.77, 9.051, 16.525], [9.584, 2.749, 14.653], [3.722, 1.249, 15.682], [1.922, 2.974, 17.611], [5.267, 0.62, 18.228], [0.133, 9.227, 17.573], [8.319, 8.137, 14.113], [9.247, 0.279, 11.008], [0.228, 6.366, 15.682], [7.114, 4.24, 17.986]]}, "structure_after_r2SCAN": {"cell_angstrom": [10.5, 10.5, 29.0], "elements": "O O O O O O O O O Si O O Si Si O Si Si Si O O O O O O O Si O O O O O Si O O O O O O O O O O Si Si Si O Si O O O Si O O O Si Si O O Si Si Si O Si O Si Si O O Si O Si Si O Hf O O Hf Hf Hf O O Hf Hf O O O O Hf O O O O Hf Hf Hf Hf Hf O O O O Hf Hf O O O Hf O Hf O O O Hf Hf O O Hf O O Hf O Hf O O O Hf Hf O O O O O O Hf O O O O O O O O O O O Ge Ge O O Sr O Sr O O O Sr O O O Sr O O Ge Ge", "tags": "01101110110101000101001000100111001000011100110111111101000100000100111121112212122111121122111111222112222212221121222222121221111122122212111111111111111111111111", "positions_angstrom": [[2.528, 2.356, 7.712], [5.253, 8.54, 11.196], [1.018, 9.412, 10.099], [9.384, 2.866, 5.439], [5.1, 2.553, 13.075], [2.702, 2.613, 12.03], [10.388, 8.779, 12.35], [5.701, 1.542, 8.097], [4.67, 2.184, 10.431], [1.592, 7.919, 9.833], [9.777, 0.232, 5.709], [2.822, 7.524, 10.807], [1.121, 2.605, 8.486], [0.132, 10.012, 11.356], [4.651, 5.591, 5.169], [5.046, 5.304, 8.324], [5.757, 1.38, 6.484], [7.851, 8.975, 8.658], [10.267, 6.33, 7.525], [0.212, 3.175, 12.447], [6.161, 8.542, 7.827], [0.676, 4.146, 8.329], [4.578, 6.158, 12.097], [8.3, 8.687, 6.157], [2.06, 7.514, 8.31], [2.782, 2.344, 6.093], [6.776, 0.141, 11.91], [6.246, 7.569, 5.384], [6.214, 5.723, 7.292], [7.207, 10.161, 9.462], [0.393, 6.907, 10.291], [9.264, 6.694, 10.385], [2.756, 3.814, 5.406], [6.211, 10.37, 6.01], [7.299, 2.106, 10.162], [10.495, 1.789, 7.645], [9.468, 9.701, 8.163], [2.093, 6.323, 6.0], [4.251, 1.66, 5.871], [5.462, 9.42, 13.766], [1.106, 2.217, 10.035], [4.109, 0.292, 12.023], [6.706, 8.83, 6.33], [8.045, 3.649, 6.026], [5.396, 9.817, 12.224], [7.408, 3.765, 16.088], [3.29, 5.213, 5.988], [8.346, 7.715, 9.525], [0.994, 0.624, 12.123], [4.794, 6.441, 9.469], [4.184, 1.924, 11.952], [5.726, 4.029, 9.051], [4.447, 3.73, 16.29], [8.882, 6.698, 11.93], [1.117, 7.121, 7.039], [7.685, 0.605, 10.669], [1.428, 1.684, 5.445], [7.371, 4.934, 5.197], [9.78, 4.975, 8.291], [1.18, 2.168, 11.678], [6.162, 5.963, 5.686], [6.855, 2.518, 6.049], [9.676, 9.382, 6.593], [8.59, 4.231, 7.466], [10.389, 1.69, 6.013], [4.436, 7.183, 10.87], [3.717, 4.89, 7.518], [0.492, 8.458, 6.347], [4.548, 5.704, 13.69], [9.117, 5.229, 9.735], [5.868, 2.473, 9.419], [9.518, 7.642, 13.14], [3.814, 9.08, 23.646], [3.756, 4.312, 17.981], [10.716, 2.549, 19.052], [6.729, 9.122, 16.478], [2.066, 2.68, 23.216], [2.066, 7.928, 23.214], [0.458, 4.197, 17.932], [7.317, 6.639, 23.583], [3.728, 2.744, 19.455], [3.815, 5.264, 22.116], [5.566, 7.928, 23.215], [4.368, 6.334, 17.398], [6.683, 1.377, 15.105], [2.508, 8.287, 18.617], [7.315, 5.454, 20.124], [0.319, 0.015, 22.115], [10.602, 7.685, 19.346], [1.978, 5.452, 18.007], [0.313, 3.83, 23.64], [5.564, 9.395, 21.826], [2.03, 1.546, 19.511], [5.694, 1.949, 19.484], [5.727, 6.519, 19.318], [3.884, 9.616, 18.38], [5.685, 3.128, 14.936], [4.598, 7.037, 14.676], [0.316, 6.641, 23.582], [3.817, 1.39, 23.588], [2.066, 4.144, 21.824], [7.142, 9.57, 18.353], [5.516, 10.363, 15.474], [9.068, 9.399, 21.822], [2.068, 1.417, 21.634], [9.069, 6.67, 21.628], [9.066, 2.678, 23.209], [0.316, 9.082, 23.64], [9.146, 1.288, 19.499], [7.313, 3.828, 23.636], [5.562, 1.416, 21.628], [7.317, 1.389, 23.579], [9.012, 6.452, 19.399], [1.842, 6.727, 19.578], [5.566, 6.667, 21.631], [8.912, 0.006, 18.023], [5.564, 2.678, 23.21], [9.065, 4.147, 21.821], [9.071, 1.419, 21.626], [0.315, 5.264, 22.114], [2.068, 6.666, 21.631], [7.316, 0.012, 22.114], [0.414, 0.255, 20.003], [3.816, 3.831, 23.642], [3.182, 4.955, 13.944], [7.315, 5.264, 22.114], [3.816, 0.013, 22.12], [0.333, 5.238, 19.947], [3.666, 0.237, 20.03], [1.9, 7.269, 15.844], [3.869, 5.67, 19.895], [7.652, 2.602, 18.828], [2.068, 9.392, 21.822], [9.067, 7.931, 23.211], [7.229, 0.398, 20.016], [3.815, 6.639, 23.586], [0.316, 1.389, 23.586], [5.563, 4.145, 21.82], [7.788, 7.984, 19.287], [7.316, 9.08, 23.639], [6.974, 5.991, 17.764], [0.297, 4.587, 15.874], [9.063, 4.709, 18.156], [9.745, 7.103, 16.632], [2.3, 0.444, 17.76], [2.345, 1.544, 16.281], [3.641, 7.303, 16.12], [5.706, 3.921, 18.629], [5.36, 8.477, 19.044], [7.155, 6.842, 15.496], [0.117, 6.572, 13.834], [1.628, 5.205, 12.313], [5.957, 4.978, 14.054], [0.813, 1.355, 15.565], [3.955, 9.03, 16.382], [9.564, 2.642, 14.637], [3.875, 1.222, 15.517], [2.161, 2.956, 17.426], [5.498, 0.571, 17.991], [0.38, 9.183, 17.445], [8.461, 8.186, 14.12], [9.252, 0.291, 10.949], [0.386, 6.34, 15.601], [7.348, 4.191, 17.805]]}, "run_times": ["melt and quench of 2 cells with the learned potential PET-MAD, 64 runs (164 atoms): 3,518 to 6,139 s each on 4 vCPUs (AMD EPYC).", "r²SCAN relaxation, 128 runs (164 atoms): 112 to 991 s each on 16 vCPUs (AMD EPYC, Intel Xeon).", "HSE06 single point, 4 runs (164 atoms): 433 to 729 s each on 16 vCPUs (AMD EPYC, Intel Xeon)."]}